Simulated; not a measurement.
{"formula": "Hf3SiO8", "space_group": "P-43m", "property": "large polarons", "method": {"name": "r²SCAN, by Fröhlich's model and Feynman's solution of it, from the band masses, the Born charges and the vibrations at Γ", "program": "dft", "known_error": "In our tests on six simple semiconductors and halides, the electrons' coupling lay within 20% of the value that follows from measurements in five (listed by Devreese, arXiv:cond-mat/0004497) and was half of it in CuCl (whose measured phonon we took from memory), and holes, edges of d or f bands and compounds of Pb, Bi or Po weren't tested."}, "notes": ["Spin–orbit coupling is left out. Where the edge is made of the p, d or f levels of Hf, it can change a mass severalfold, and the other values change with the mass.", "Masses are in electron masses, at the polar phonons' energy from each band edge, and α is the Fröhlich coupling. The model leaves out short-range forces, which can trap a carrier whatever its α.", "The remaining notes are on the crystal's structure and ground state.", "The gap in r²SCAN is typically 20 to 30% too narrow, by our tests."], "structure": {"cell": {"a": 4.998}, "sites": [["Hf", "3c", 0, 0.5, 0.5], ["Si", "1a", 0, 0, 0], ["O", "4e", 0.193, 0.193, 0.193], ["O", "4e", 0.6957, 0.6957, 0.6957]], "relaxed_in": "r²SCAN", "starting_structure": "a calculated one from the Alexandria database"}, "values": {"electron_frohlich_coupling": 3.47, "electron_polaron_binding_meV": 271, "electron_polaron_mass_m_e": 4.5, "hole_frohlich_coupling": 5.49, "hole_polaron_binding_meV": 444, "hole_polaron_mass_m_e": null, "mean_longitudinal_polar_phonon_meV": 74}, "ground_state": {"method": "r²SCAN", "program": "dft", "energy_above_hull_meV_per_atom": 69, "magnetic_order": "none"}, "notes_on_the_results": {"notes": ["ε∞ is 4.41 and ε₀ is 18.3, and 1/ε∞ − 1/ε₀, as a mean over directions, is 0.172. The longitudinal polar modes that screen most lie between 44 and 111 meV.", "Electrons, at Γ: the conductivity mass is 2.1, and α uses ⟨√m⟩² = 2.1, over 2 bands. Summed over the polar modes, α is 3.47, and with a mean phonon of 74 meV the length √(ħ/2mω) is 4.9 Å. The polaron is bound by 271 meV, and its mass is 4.5. The bands' mixing, which is left out, would make the polaron heavier. So heavy a carrier, with so short a length, may really be a small polaron, which this model doesn't describe.", "Holes, at X: the conductivity mass is 4.8, and α uses ⟨√m⟩² = 5.3, over 2 bands. Summed over the polar modes, α is 5.49, and with a mean phonon of 74 meV the length √(ħ/2mω) is 3.1 Å. The polaron is bound by 444 meV, and its mass is 100. With the band's anisotropy, the coupling is taken to add to the polaron's mass as α = 7.50 would in a round band. The bands' mixing, which is left out, would make the polaron heavier. By direction and band, the masses run from about 1.2 to 24 or more, so one mass stands for them only roughly. The polaron's mass counts as no value, since at so strong a coupling it rises steeply with any error in α, and the carrier may trap itself. At Γ the valence bands are within 0.04 eV of this edge, which a parabola with that conductivity mass wouldn't be, so the holes' values are rough."]}, "run_times": {"this_property": ["r²SCAN DFPT Γ-point phonons, permittivity and Born charges with their ground state (12 atoms, 5×5×5 k-mesh, 5×5×5 k-mesh for the density and further k-points of its own for the field's response): 63 s on 4 vCPUs (Intel Xeon 6975P-C).", "r²SCAN single point with band energies, 2 runs (12 atoms, 5×5×5 k-mesh): 12 s (bands at 49 k-points) and 13 s (bands at 56 k-points) on 4 vCPUs (AMD EPYC).", "Together these used 5.9 vCPU-minutes."]}}